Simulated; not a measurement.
{"formula": "CuGa3As2Se2", "space_group": "P-4m2", "property": "point defect", "of": {"defect": "Mn on Cu's site"}, "method": {"name": "r²SCAN supercell at one k-point, searched from several starting structures in PBEsol, corrected for its size, and set against HSE06's band edges", "program": "VASP 6.6.1, with our DFT code for the band edges and the permittivity, and pydefect 0.10.1 for the correction", "known_error": "Twenty-nine levels of Ti to Cu, nearly all in tetrahedral semiconductors, were 0.2 eV from measured ones on average, but both in gaps of over 3.5 eV were 0.8 too high; formation energies were 0.5 eV off for Schottky and Frenkel pairs, nearly all in halides, and a like calculation of neutral oxygen vacancies was 0.8 eV off."}, "notes": ["Charges from +4 to 0 were calculated, in a supercell of 64 atoms whose images lie 11.2 Å apart. There, at one mean-value k-point, away from Γ, VASP relaxed 26 defect structures with PBEsol, and then, with r²SCAN, the best at each charge that the defect held. A relaxation stops, often at its first step in the second functional, once it is predicted to gain under 4 meV more in the first or 8 meV in the second, and that gain is counted. One that runs out of steps may have up to 50 meV left. The size correction (after Kumagai and Oba) uses a static permittivity of 11.5 to 12.3 by axis, from our DFT code's perturbation theory with r²SCAN. That functional gives this crystal a direct gap of only 0.30 eV, so the permittivity is a rough one, from a coarse k-mesh that avoids the points of high symmetry.", "Where Mn has a partly filled d or f shell, its levels are less sure, since r²SCAN misplaces such a shell.", "Only the nearest neighbours are listed, so longer bonds may be left out.", "The remaining notes are on the crystal's structure and ground state.", "r²SCAN puts Cu's and Ag's filled d levels too high, so such a compound's gap is typically 0.6 to 1.1 eV too narrow, and can close."], "caution": "Some of these results are doubtful; see the notes after them.", "values": {"host_band_gap_eV": 0.97, "stable_charges": [1, 0], "further_charges_may_be_stable": true, "transition_levels": [{"charges": "+1/0", "above_valence_band_eV": null, "below_conduction_band_eV": null}], "formation_energy_with_fermi_level_at_valence_band_top_eV": {"+1": -0.27, "0": null}, "formation_energy_with_fermi_level_in_mid_gap_eV": 0.21, "growth_for_these_energies": {"favours_the_defect": "most", "chemical_potentials_from_elements_at_0_K_eV": {"Mn": -0.97, "Cu": 0.0}, "in_equilibrium_with": ["the phases into which the crystal would decompose, in its place", "solid GaAs from the Materials Project", "solid GaSe from the Materials Project", "solid MnSe from the Materials Project"]}, "unpaired_electrons": {"+1": 5}}, "structure": {"cell": {"a": 3.976, "c": 11.282}, "sites": [["Cu", "1a", 0, 0, 0], ["Ga", "1d", 0, 0, 0.5], ["Ga", "2f", 0.5, 0.5, 0.2484], ["As", "2g", 0, 0.5, 0.3737], ["Se", "2g", 0, 0.5, 0.8801]], "relaxed_in": "r²SCAN", "starting_structure": "a calculated one, made by putting other elements into a structure from the Materials Project or the Crystallography Open Database and relaxing it with the learned potential PET-OMat"}, "ground_state": {"method": "r²SCAN", "program": "our DFT code", "energy_above_hull_meV_per_atom": 9, "magnetic_order": "none"}, "notes_on_the_results": {"notes": ["Aligned by the mean electrostatic potential, HSE06's valence-band top lies 0.48 eV below r²SCAN's, and its conduction-band bottom 0.21 eV above r²SCAN's, whose gap is 0.29 eV with the supercell's settings. Unless it is said below, a deep level stays put while those edges move, so its depth changes by that edge's shift.", "The level (+1/0) isn't given: a further electron may well be held like the one before it, but this method can't show how deeply. It isn't known whether the defect can turn negative.", "At a charge of +1, with five unpaired electrons and 96% of the atoms' spin on one Mn, it has 4 Se at 2.52 Å, where Cu had 4 Se at 2.40 Å.", "These energies put the crystal 9 meV per atom above its competing phases of other formulas, which is within the functional's error, so it is taken as level with them, which narrows the chemical potentials' range or fixes them.", "These further numbers aren't settled. By r²SCAN's own states, at +4, +2, +1 and 0, (+1/0) lies 2.85 eV inside the conduction band. A level so far inside a band says little of the defect, since one of its two states is then far from the lowest at its charge.", "These numbers aren't settled, and are only for information. With the Fermi level at the valence-band top, the formation energy came out at 0.69 eV or less at a charge of 0. A bound isn't a run's energy, but that of the next charge with a weakly bound carrier added.", "With the Fermi level at the valence-band top, the formation energy is 2.37 eV at a charge of +2. By these runs that charge is never stable, and in a larger cell the defect may not keep it.", "Elemental Mn is taken as antiferromagnetic, body-centred cubic δ-Mn. That came out below α-Mn, the real form at room temperature, in the collinear magnetic orders that we calculated. With the Fermi level less than 0.27 eV above the valence-band top its energy is below zero, so it would form until it had pushed the Fermi level back."]}, "run_times": {"this_property": ["Our DFT code, r²SCAN single point (8 atoms, 50 k-points): 9 s on 4 vCPUs (AMD EPYC).", "Our DFT code, HSE06 single point with band energies, 2 runs (8 atoms, 147 k-points): 71 s (bands at 2 k-points) and 2.4 min (bands at 5 k-points) on 16 vCPUs (AMD EPYC).", "Our DFT code, HSE06 single point (8 atoms, 147 k-points): 47 s on 16 vCPUs (AMD EPYC).", "Our DFT code, r²SCAN single point with band energies (8 atoms, 150 k-points, bands at 4 k-points): 14 s on 4 vCPUs (AMD EPYC).", "Our DFT code, r²SCAN DFPT permittivity and Born charges with their ground state (8 atoms, 50 k-points): 4.5 min on 4 vCPUs (AMD EPYC).", "Our DFT code, r²SCAN DFPT Γ-point phonons with their ground state (8 atoms, 50 k-points): 24 min on 4 vCPUs (AMD EPYC).", "pydefect, finite-size charge corrections, 23 runs: 2 to 3 s each on 4 vCPUs, summing to 50 s.", "Its runs, timed or not, include those on the perfect crystal, and any on an element, but not those behind its hull of competing phases."]}}